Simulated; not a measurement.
{"formula": "Ca3Rh2Bi4", "space_group": "C2/m", "property": "optical response and colour of a metal", "method": {"name": "r²SCAN+rVV10", "program": "dft", "known_error": "In our tests on 21 metals, its reflectance near 633 nm missed the measured one by 4 percentage points in the median, but by 19 to 28 in copper, TiN and AuAl₂, and in an earlier test by 38 in VN."}, "notes": ["The spectrum is that of independent particles, without local fields or spin–orbit coupling. The free electrons' damping isn't calculated, but taken as 0.1 eV. The transitions between bands are smeared by 0.1 eV, and their lifetimes, which would smooth peaks and dips, are left out.", "A reflectance is a flat surface's at normal incidence, and the colour is that of its mirror reflection in daylight. They and ε are means over polarisations. The film is free-standing and has that mean ε, and the sunlight is AM1.5G. The sphere is far smaller than the wavelength, and a value for a range is a mean over photon energy.", "The lowest plasmon is taken as the first energy at which ε₁ rises through zero with an ε₂ under 2, or under 5 if that zero is sharp. The strongest peak of energy loss can lie far higher. Over 8 eV ε₁ often grazes zero, so the plasmon can be many eV wide, and another zero could have counted. Its energy hasn't been tested against measurement."], "values": {"unscreened_plasma_energy_of_free_electrons_eV": 2.59, "least_unscreened_plasma_energy_over_polarisations_eV": 1.67, "polarisation_of_plasmon_and_onset": "in the direction in which the crystal conducts best", "lowest_plasmon_eV": 13.58, "interband_onset_eV": null, "reflectance_percent": {"450 nm": 42, "550 nm": 48, "633 nm": 49, "650 nm": 49}, "permittivity_at_633_nm": {"ε1": 0.53, "ε2": 14}, "interband_ε2": {"0.5 eV": 43, "0.75 eV": 38, "1 eV": 32, "1.25 eV": 26, "1.5 eV": 20, "2 eV": 13, "3 eV": 12, "5 eV": 7.4}, "colour_CIELAB": {"L*": 74, "a*": 0, "b*": 6, "C*": 6}, "sunlight_absorbed_by_an_opaque_piece_percent": 49, "daylight_through_a_10_nm_film_percent": 35, "width_of_hyperbolic_range_eV": 0.0, "absorption_of_a_small_sphere_in_water_um2_per_um3": {"400 to 700 nm": 17, "700 to 1350 nm": 5.9}, "mean_interband_ε2_from_800_to_2500_nm": 32}, "structure": {"cell": {"a": 11.477, "b": 4.711, "c": 9.125, "beta": 105.83}, "sites": [["Ca", "2a", 0, 0, 0], ["Ca", "4i", 0.3713, 0, 0.3092], ["Rh", "4i", 0.2991, 0, 0.6007], ["Bi", "4i", 0.087, 0, 0.3801], ["Bi", "4i", 0.2994, 0, 0.9039]], "relaxed_in": "r²SCAN+rVV10", "starting_structure": "a calculated one from the Alexandria database"}, "ground_state": {"method": "r²SCAN+rVV10", "program": "dft", "energy_above_hull_meV_per_atom": 72, "magnetic_order": "none"}, "notes_on_the_results": {"notes": ["The free electrons' plasma energy is 2.59 eV (3.4 along b, 2.4 at 32° from a and 1.7 at 48° from c). The plasmon is given for light polarised in the direction in which the crystal conducts best. That polarisation's ε₁ first rises through zero at 0.73 eV, but with an ε₂ of 36 that is too damped to count as a plasmon. The lowest zero that is sharp, or has little loss, is the plasmon at 13.58 eV.", "For light polarised in the direction in which the crystal conducts best, the ε₂ of the transitions between bands is already over 1 at 0.3 eV, the lowest energy that is looked at, so no onset is given. A clear window, in which it stays under 1 just above the plasmon, is looked for only where the plasmon lies under 5 eV.", "At 633 nm, by axis, ε is −7.5 + 15i at 18° from c, 0.71 + 17i along b and 8.4 + 10i at 34° from a. Depending on the polarisation, the reflectance runs from 36 to 61%, a contrast of 24 points by the unrounded values.", "The absorption of a small sphere of it in water has no strong, clear peak between 0.5 and 5 eV, but rises to 69 μm² per μm³ by 5 eV. The sphere's plasmon needs ε₁ near −3.5 and a small ε₂.", "From 0.75 eV to 2.81 eV, ε₁ is negative for one polarisation and positive for another, and that is the widest of several such stretches. But to count as hyperbolic it has to be larger in size than ε₂ in both, and no such range is 0.05 eV wide. Within that stretch it comes nearest at 1.69 eV, where ε is −12 + 19i at 22° from c and 6.4 + 10i at 37° from a."]}, "run_times": {"this_property": ["r²SCAN+rVV10 single point with independent-particle optics (9 atoms, 288 k-points, 144-point k-mesh for the optics, 154 bands, k·p interpolation between the k-points): 45 s on 16 vCPUs (AMD EPYC)."]}}